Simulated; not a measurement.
{"formula": "C12H11BrO4", "space_group": "P-1", "property": "Bader charges", "method": {"name": "r²SCAN+rVV10, with Bader's analysis of the density", "program": "our DFT code", "known_error": "In our tests on over 100 crystals, our DFT code's and VASP's mean charges of an element differed by 0.01 e in the median, and by about 0.3 e at most, in perchlorates, where our DFT code's match a calculation with all the electrons."}, "notes": ["Sites are numbered by element in the order of the structure's list, and are given only where an element's atoms differ by 0.05 e or more.", "A Bader charge is not an oxidation state: in a salt it's usually smaller, and in an alloy it also counts how the atoms share the space.", "Our own script averages the atoms' charges, and gives any maximum of the density on a bond between two like atoms of a non-metal or metalloid to those atoms.", "The remaining notes are on the crystal's structure and ground state.", "In a crystal of molecules, the gap in r²SCAN+rVV10 was typically 35 to 45% narrower than by G₀W₀ in our tests."], "structure": {"cell": {"a": 6.396, "b": 8.841, "c": 9.649, "alpha": 92.96, "beta": 86.37, "gamma": 98.73}, "sites": [["C", "2i", 0.0202, 0.1658, 0.3542], ["C", "2i", 0.0321, 0.0448, 0.82], ["C", "2i", 0.0931, 0.9081, 0.757], ["C", "2i", 0.1343, 0.9008, 0.2322], ["C", "2i", 0.1865, 0.1059, 0.4075], ["C", "2i", 0.2047, 0.4249, 0.0575], ["C", "2i", 0.2403, 0.9724, 0.3445], ["C", "2i", 0.2675, 0.8557, 0.8182], ["C", "2i", 0.3797, 0.6523, 0.6479], ["C", "2i", 0.392, 0.7669, 0.2745], ["C", "2i", 0.3876, 0.7444, 0.7792], ["C", "2i", 0.4497, 0.2745, 0.1234], ["H", "2i", 0.0154, 0.7256, 0.6014], ["H", "2i", 0.0699, 0.3337, 0.0682], ["H", "2i", 0.1155, 0.1023, 0.9068], ["H", "2i", 0.1576, 0.5349, 0.0887], ["H", "2i", 0.2692, 0.1612, 0.4952], ["H", "2i", 0.2706, 0.4241, 0.9506], ["H", "2i", 0.3142, 0.9186, 0.914], ["H", "2i", 0.3246, 0.7108, 0.5643], ["H", "2i", 0.3622, 0.6588, 0.3278], ["H", "2i", 0.4711, 0.3875, 0.3827], ["H", "2i", 0.5414, 0.779, 0.2121], ["O", "2i", 0.2218, 0.7746, 0.1871], ["O", "2i", 0.3636, 0.4033, 0.1511], ["O", "2i", 0.3952, 0.893, 0.376], ["O", "2i", 0.397, 0.1858, 0.0269], ["Br", "2i", 0.1759, 0.454, 0.6582]], "relaxed_in": "r²SCAN+rVV10", "starting_structure": "a measured one from the Crystallography Open Database"}, "values": {"mean_charges_e": {"C": 0.32, "H": 0.09, "O": -1.16, "Br": -0.21}, "charges_of_unlike_sites_e": {"C1": -0.03, "C2": 0.02, "C3": 0.02, "C4": 0.48, "C5": 0.03, "C6": 0.4, "C7": 0.5, "C8": -0.04, "C9": -0.02, "C10": 0.93, "C11": 0.01, "C12": 1.6, "H1": 0.06, "H2": 0.05, "H3": 0.13, "H4": 0.08, "H5": 0.09, "H6": 0.06, "H7": 0.12, "H8": 0.09, "H9": 0.07, "H10": 0.09, "H11": 0.11, "O1": -1.13, "O2": -1.15, "O3": -1.11, "O4": -1.24}, "mean_basin_volumes_Å3": {"C": 9.1, "H": 5.8, "O": 14.7, "Br": 36.1}}, "ground_state": {"method": "r²SCAN+rVV10", "program": "our DFT code", "energy_above_hull_meV_per_atom": 271, "magnetic_order": "none"}, "notes_on_the_results": {"notes": ["The remaining notes are on the crystal's structure and ground state.", "Its volume ends 8% smaller than in the measured structure from which it began. The calculation leaves out thermal and zero-point expansion."]}, "run_times": {"this_property": ["Our DFT code, r²SCAN+rVV10 single point with Bader charges (56 atoms, 80 k-points): 48 s on 16 vCPUs (Intel Xeon)."]}}